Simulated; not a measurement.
{"formula": "Cs3SbSe4", "space_group": "Pnma", "property": "Bader charges", "method": {"name": "r²SCAN+rVV10, with Bader's analysis of the density", "program": "our DFT code", "known_error": "In our tests on over 100 crystals, our DFT code's and VASP's mean charges of an element differed by 0.01 e in the median, and by about 0.3 e at most, in perchlorates, where our DFT code's match a calculation with all the electrons."}, "notes": ["Sites are numbered by element in the order of the structure's list, and are given only where an element's atoms differ by 0.05 e or more.", "A Bader charge is not an oxidation state: in a salt it's usually smaller, and in an alloy it also counts how the atoms share the space.", "Our own script averages the atoms' charges, and gives any maximum of the density on a bond between two like atoms of a non-metal or metalloid to those atoms.", "The values leave out spin–orbit coupling.", "The remaining notes are on the crystal's structure and ground state.", "The gap in r²SCAN+rVV10 is typically 20 to 30% too narrow, by our tests."], "caution": "The crystal's structure or ground state is in some doubt; see the notes after the results.", "values": {"mean_charges_e": {"Cs": 0.8, "Sb": 1.19, "Se": -0.9}, "charges_of_unlike_sites_e": {"Se1": -0.93, "Se2": -0.91, "Se3": -0.87}, "mean_basin_volumes_Å3": {"Cs": 39.7, "Sb": 22.1, "Se": 43.0}}, "structure": {"cell": {"a": 10.166, "b": 11.937, "c": 10.385}, "sites": [["Cs", "4c", 0.1475, 0.25, 0.0932], ["Cs", "8d", 0.0482, 0.5408, 0.303], ["Sb", "4c", 0.2266, 0.25, 0.5245], ["Se", "4c", 0.0041, 0.25, 0.4223], ["Se", "4c", 0.1979, 0.25, 0.7617], ["Se", "8d", 0.1541, 0.5769, 0.9628]], "relaxed_in": "r²SCAN+rVV10", "starting_structure": "a calculated one from the Materials Project"}, "ground_state": {"method": "r²SCAN+rVV10", "program": "our DFT code", "energy_above_hull_meV_per_atom": 0, "magnetic_order": "none"}, "notes_on_the_results": {"notes": ["The remaining notes are on the crystal's structure and ground state.", "Learned potentials relaxed some other structures of this formula and put them higher, and DFT didn't calculate them, so one may still be lower."]}, "run_times": {"this_property": ["Our DFT code, r²SCAN+rVV10 single point with Bader charges (32 atoms, 36 k-points): 57 s on 16 vCPUs (AMD EPYC)."]}}